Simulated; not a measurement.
{"formula": "RbBrF2", "space_group": "R-3m", "property": "spin–orbit splittings at the band edges", "method": {"name": "r²SCAN with spin–orbit coupling", "program": "dft", "known_error": "In our tests on 11 semiconductors with no atom heavier than tellurium, r²SCAN's split-off energies were typically 5% under the measured ones (in Carrier and Wei, arXiv:cond-mat/0403409), while its gaps are usually too narrow, and its spin splittings have had only one test against measurement (Sakano et al., arXiv:1205.3005)."}, "notes": ["The bands, and so the gap, were made self-consistent with spin–orbit coupling, with no atom moved.", "The crystal has an inversion, which with time reversal keeps every level twofold, so no band's spins are split.", "Coordinates of k are in the reciprocal axes of the conventional cell.", "The remaining notes are on the crystal's structure and ground state.", "The gap of a halide in r²SCAN is typically 25 to 35% too narrow, by our tests."], "structure": {"cell": {"a": 4.617, "c": 17.557}, "sites": [["Rb", "3a", 0, 0, 0], ["Br", "3b", 0, 0, 0.5], ["F", "6c", 0, 0, 0.3874]], "relaxed_in": "r²SCAN", "starting_structure": "a calculated one from the Open Quantum Materials Database"}, "values": {"r²SCAN_gap_without_the_coupling_eV": 3.41, "r²SCAN_gap_with_the_coupling_eV": 3.28, "valence_top_at": "Γ", "conduction_bottom_at": "zone-boundary point k = (0, 0, 1.5)", "valence_spin_splitting_meV": 0, "valence_spin_splitting_coefficient_α_eV_Å": 0, "conduction_spin_splitting_meV": 0, "conduction_spin_splitting_coefficient_α_eV_Å": 0}, "ground_state": {"method": "r²SCAN", "program": "dft", "energy_above_hull_meV_per_atom": 0, "magnetic_order": "none"}, "notes_on_the_results": {"notes": ["Without the coupling, neither edge is a threefold level that lies clear of the other bands, so no split-off energy is given."]}, "run_times": {"this_property": ["r²SCAN+SOC single point with band energies (4 atoms, 108 k-points, with a search for the band edges over many further k-points): 4 s on 16 vCPUs (Intel Xeon)."]}}